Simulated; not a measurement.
{"formula": "AuSO4", "space_group": "C2/c", "property": "Mössbauer parameters", "of": {"nucleus": "197Au"}, "method": {"name": "r²SCAN", "program": "our DFT code", "known_error": "Those of linear gold(I) were 11 to 38% too small, and those of square-planar gold(III) up to 1.9 mm/s off, most of all where the measured one is near zero. These runs use our DFT code's usual PAW data, as the ground state did."}, "notes": ["The hyperfine field rests on the calculated magnetic order, leaves out its orbital and dipolar parts, which can be as large, and isn't given as a value. It has hardly been tested at this nucleus, and may be several times off.", "Spin–orbit coupling is left out, which can move the gradients at and beside Au. In our tests it moved some heavy elements' by next to nothing, and Bi's in Bi₂Se₃ by over half.", "The gradients are those of the magnetic state, whose order, uneven filling of the orbitals or slight distortion can give a site a gradient or an asymmetry that the structure's symmetry forbids.", "The line was fitted to shifts from −1.47 to +2.45 mm/s, so one outside that range may be further off.", "The remaining notes are on the crystal's structure and ground state.", "r²SCAN can choose the wrong magnetic order, or give one to a crystal that really has none."], "caution": "The crystal's structure or ground state is in some doubt; see the notes after the results.", "values": {"sites": {"Au": {"isomer_shift_mm_per_s": null, "quadrupole_splitting_mm_per_s": -0.82, "Vzz_1e21_V_per_m2": -7.38, "asymmetry": 0.52, "Vzz_axis": "towards a neighbouring O", "contact_hyperfine_field_T": null}}}, "structure": {"cell": {"a": 8.063, "b": 5.197, "c": 8.284, "beta": 96.78}, "sites": [["Au", "4c", 0.25, 0.25, 0], ["S", "4e", 0, 0.0833, 0.25], ["O", "8f", 0.013, 0.2443, 0.104], ["O", "8f", 0.1534, 0.0779, 0.7755]], "relaxed_in": "r²SCAN", "starting_structure": "a calculated one from the Alexandria database"}, "ground_state": {"method": "r²SCAN", "program": "our DFT code", "energy_above_hull_meV_per_atom": 68, "magnetic_order": "antiferromagnetic"}, "repeats": [{"of": "a Mössbauer calculation", "report": ["Where the record gives no value, any figure that this repeat has for it isn't a value either.", "Mössbauer parameters of ¹⁹⁷Au, by VASP in r²SCAN, for the crystal at rest. Every atom is held where it was in our DFT code's calculation of the quadrupole splitting.", "Au: quadrupole splitting +2.13 mm/s, from Vzz = +18.7 at 88° to its shortest bond (to O) and η = 0.69.", "The isomer shift isn't repeated, since VASP gives no density at a nucleus.", "Vzz is in 10²¹ V/m², and the splitting is for Q = +547 mb.", "Spin–orbit coupling is left out, which can move the gradients at and beside Au.", "The number of sites follows from the structure, which the repeat holds, so it isn't checked.", "In our repeats of about 150 crystals, VASP's gradients of over 10²¹ V/m² at Os to Hg differed in size from those of our DFT code by a median 19%, and were the larger four times in five."]}], "notes_on_the_results": {"notes": ["The parameters are for atoms at rest. Velocities are for the γ ray of 77.3 keV. The splitting has the sign of eQVzz, for the ground level's tabulated quadrupole moment Q of +547 mb (Stone, IAEA, INDC(NDS)-0833, 2021).", "At Au the isomer shift comes out as −4.28 mm/s.", "At Au the calculation gives a contact hyperfine field of size 140.1 T.", "By Löwdin's projections in our DFT code, Au's d orbitals hold 9.29 electrons, and dxy + dx²−y² − (dxz + dyz)/2 − dz² is +0.26, with z along the axis of Vzz. These counts move charge from anions to cations, so they compare only between sites with like neighbours, and to about 0.03 electron. A positive imbalance makes Vzz more positive, but uneven p orbitals, which aren't counted, often outweigh it.", "The isomer shift is against a source in Pt, from the density at the nucleus by a straight line that is fitted to the measured shifts of 12 sites. It misses those by nearly a fifth of their range, so the shift isn't given as a value.", "The remaining notes are on the crystal's structure and ground state.", "The crystal lies 68 meV per atom above another structure of this formula, a measured one (COD 1510264) in space group Pbca.", "Without a U, the gap in r²SCAN of a compound with moments on an open d shell can be several times too narrow."]}, "run_times": {"this_property": ["Our DFT code, r²SCAN single point with electric field gradients (12 atoms, 256 k-points, spin-polarised): 3.0 min on 4 vCPUs (Intel Xeon).", "Our DFT code, r²SCAN single point (12 atoms, 256 k-points, spin-polarised): 35 s on 16 vCPUs (Intel Xeon).", "Together these used 22 vCPU-minutes."]}}